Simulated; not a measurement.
{"material": "amorphous La₂O₃", "defect": "C in place of O", "method": "These results are calculated by density functional theory, in the hybrid HSE06 unless a key names another functional. The film is modelled by 6 periodic cells, with no surface, which were chosen from 9 for a low energy and a wide gap. First the learned potential PET-MAD-S 1.6 quenched them from the melt at about 400 K/ps, with springs to keep hot anions from pairing. r²SCAN then aged each by keeping whichever of over 100 local disturbances lowered it, and r²SCAN+rVV10 relaxed it to zero stress. Plain r²SCAN then relaxed its atoms once more. Each site is a random O atom of a cell. The film only relaxes about the defect, and isn't melted or annealed with it, so an impurity that was there during growth may be bonded otherwise. Our plane-wave PAW DFT code relaxed each charge at fixed volume and spin, first in r²SCAN (500 eV) from distorted starts and from the neighbouring charges' structures, and then in HSE06 (450 eV) from the best of those, at Γ. Spin–orbit coupling and zero-point motion are left out. Charged cells have Kumagai and Oba's correction, and vertical levels that of Gake et al., both in our own code, with the film's dielectric constants from perturbation theory in r²SCAN, at Γ in one to three of its cells.", "known_error": "In our tests, mostly on vacancies, H and main-group guests in oxides and nitrides, a site's thermodynamic level in HSE06 moved by 0.05 eV in VASP at the same structures (root mean square), by 0.2 in a cell four times as large, and by 0.2 with 60% more starts, which moved a mean of six sites by 0.1. Most hardly moved, and a few by 1 eV or more. Those starts moved HSE06's vertical levels by 0.4 eV, and formation energies in both HSE06 and r²SCAN by 0.2, apart from two sites in Si₃N₄. Where we compared them, HSE06's gaps of such cells lay from about 1.5 eV under measured ones (SiO₂ and AlN) to about 1 over (Nb₂O₅), so whether a level near an edge is in a real film's gap isn't settled.", "check_against_measurements": "In HSE06, eleven vertical levels in amorphous oxides were 0.9 eV from measured absorption, photoemission and detrapping energies (root mean square), which misses our bar of 0.6, though an absorption also has the attraction that these leave out. The error in a change was 1.2 eV, against 2.1 for predicting none. HSE06's thermodynamic levels in two silicate glasses failed against redox potentials in melts: under 80% of pairs were in order, and changes were worse than predicting none. A melt compensates each charge and these cells don't, and the errors follow the defect's charge, by about 1 eV for each unit.", "definitions": "A level is the Fermi level at which two relaxed charges are equal in energy, whatever barrier lies between them. A vertical level keeps the atoms of its first charge, and has no attraction between electron and hole. Each method's edges are its own highest filled and lowest empty levels of the same cell with nothing added. They can be tail states, and they and the film's own traps can lie on the miscoordinated atoms that a fast quench leaves. U is the level at which a charge gains an electron less that at which it loses one. It is given only at sites where every carrier is on or beside the defect, so its mean needn't be the difference of the mean levels. A carrier counts as spread if under about half of it lies in a sphere of 15 atoms' volume. So small a cell can't hold a shallow, hydrogen-like state. A state with no unpaired electron is spin-restricted. Each method has its own state of each charge, which is the lowest that it found, except that one with a spread carrier has to be 0.7 eV lower to count, and one with a carrier trapped elsewhere 0.5 eV. Charges that weren't tried can be lower, as the film itself can trap further carriers. A bond is any contact within 0.45 Å of the covalent radii's sum that no third atom bridges at over 80°. Formation energies have the Fermi level at the method's own valence edge, and exchange atoms with graphite and O₂ molecules. They leave out what the glass itself gained, where undoing the defect shows a gain. An atom's spin or share is that in its Voronoi cell.", "charges_tried": ["+2", "+1", "0", "−1", "−2"], "site": "4 of 6", "place_angstrom": [8.8, 4.18, 7.06], "bonds_of_the_O_that_was_there_in_r2scan": "La at 2.42, La at 2.43, La at 2.51, La at 2.54 Å", "the_host_cells_atoms_by_number_of_bonds_in_r2scan": {"La": {"5": 1, "6": 29, "7": 12}, "O": {"3": 2, "4": 48, "5": 13}}, "structure_before_relaxing_made_from_the_r2scan_host": {"lattice_angstrom": [[11.757, 0.444, 0.135], [0.454, 12.668, -0.64], [0.139, -0.635, 12.331]], "positions_angstrom": {"La1": [8.71, 5.43, 1.19], "La2": [9.55, 11.95, 7.87], "La3": [7.86, 2.36, 2.75], "La4": [1.95, 3.36, 6.98], "La5": [11.93, 8.4, 2.04], "La6": [4.25, 1.99, 0.21], "La7": [7.84, 1.66, 11.31], "La8": [10.74, 0.7, 5.07], "La9": [5.92, 7.7, 11.26], "La10": [7.96, 8.59, 8.49], "La11": [1.58, 0.22, 9.69], "La12": [5.89, 8.88, 5.01], "La13": [4.77, 3.44, 4.09], "La14": [8.48, 4.96, 9.33], "La15": [11.64, 6.86, 7.69], "La16": [9.58, 9.23, 5.08], "La17": [0.75, 4.05, 10.49], "La18": [1.77, 1.39, 3.23], "La19": [6.97, 2.6, 7.31], "La20": [8.02, 5.66, 5.15], "La21": [7.64, 12.29, 4.85], "La22": [10.27, 7.35, 11.23], "La23": [2.16, 4.77, 1.53], "La24": [5.25, -0.96, 9.1], "La25": [11.74, 10.65, 10.45], "La26": [5.3, 6.48, 2.18], "La27": [1.14, 10.42, 6.13], "La28": [3.4, 10.69, 11.77], "La29": [4.45, 4.34, 10.56], "La30": [5.99, 12.09, 1.92], "La31": [3.02, 10.23, 2.89], "La32": [3.41, 8.79, 8.27], "La33": [8.03, 10.83, 11.3], "La34": [2.44, 7.03, 4.78], "La35": [10.4, 11.67, 1.53], "La36": [8.1, 8.89, 1.88], "La37": [10.56, 2.59, 7.92], "La38": [-0.41, 4.47, 4.18], "La39": [3.42, 0.09, 6.18], "La40": [2.16, 7.85, -0.99], "La41": [11.33, 1.46, 12.9], "La42": [5.42, 6.02, 7.64], "O43": [1.22, 5.28, 5.9], "O44": [2.26, 9.37, 10.19], "O45": [12.27, 3.6, 2.28], "O46": [11.42, 0.79, 2.72], "O47": [8.13, 8.54, 11.21], "O48": [9.83, 7.42, 1.35], "O49": [8.14, 11.16, 1.25], "O50": [3.04, 2.19, 5.17], "O51": [7.15, 7.37, 3.6], "O52": [9.23, 4.46, 3.45], "O53": [9.61, 6.99, 8.87], "O54": [2.68, 3.68, -0.59], "O55": [0.21, 11.49, 8.22], "O56": [11.57, 2.82, 5.55], "O57": [4.14, 5.89, 12.44], "O58": [7.67, 10.12, 3.98], "O59": [11.78, 2.26, 10.63], "O60": [3.45, 11.12, 7.32], "O61": [9.78, 4.99, 11.3], "O62": [6.14, 4.03, 8.84], "O63": [3.19, -0.22, 2.12], "O64": [0.87, 6.11, 3.08], "O65": [4.05, 6.95, 9.64], "O66": [11.14, 9.86, 0.01], "O67": [1.39, 9.01, 4.0], "O68": [4.2, 7.62, 6.37], "O69": [7.09, 7.39, 6.56], "O70": [13.69, 14.31, 7.12], "O71": [5.5, 10.52, 0.1], "O72": [5.76, 9.51, 9.17], "O73": [6.49, 4.34, 2.66], "O74": [6.12, 1.35, 4.09], "O75": [7.22, -0.28, 10.12], "O76": [0.99, 5.61, 12.44], "O77": [6.4, 1.03, 0.96], "O78": [5.87, 2.76, 11.55], "O79": [8.88, 1.02, 6.71], "O80": [3.78, -0.25, 10.81], "O81": [12.29, 7.08, 9.96], "O82": [5.61, 0.5, 7.2], "O83": [6.84, 6.63, 9.42], "O84": [1.34, 8.31, 6.98], "O85": [6.98, 7.05, 0.62], "O86": [3.42, 2.74, 2.22], "O87": [8.81, 0.43, 3.86], "O88": [9.71, -0.54, 12.38], "O89": [10.12, 6.95, 5.48], "O90": [10.69, 11.2, 5.74], "O91": [6.01, 4.39, 5.95], "O92": [0.95, -0.69, 11.87], "O93": [3.63, 5.39, 3.43], "O94": [8.66, 2.35, 9.26], "O95": [4.29, 8.31, 3.43], "O96": [7.96, 10.53, 6.83], "O97": [9.0, 3.03, 0.78], "O98": [5.02, 11.23, 4.12], "O99": [2.27, 9.46, 0.83], "O100": [10.22, 9.7, 2.94], "O101": [9.67, 10.15, 9.38], "O102": [11.62, 4.51, 8.41], "O103": [2.73, 4.11, 9.02], "O104": [1.92, 11.98, 4.32], "C105": [8.8, 4.18, 7.06]}}, "gap_in_hse06_ev": 4.81, "gap_in_r2scan_ev": 3.78, "levels": [{"charges": "+2/+1", "above_valence_edge_in_hse06_ev": 3.08, "below_conduction_edge_in_hse06_ev": 1.73, "above_valence_edge_in_r2scan_ev": 2.31}, {"charges": "+1/0", "above_valence_edge_in_hse06_ev": 3.32, "below_conduction_edge_in_hse06_ev": 1.49, "above_valence_edge_in_r2scan_ev": 2.57}, {"charges": "0/−1", "above_valence_edge_in_hse06_ev": 3.7, "below_conduction_edge_in_hse06_ev": 1.11, "above_valence_edge_in_r2scan_ev": 3.07}, {"charges": "−1/−2", "above_valence_edge_in_hse06_ev": 3.09, "below_conduction_edge_in_hse06_ev": 1.72, "above_valence_edge_in_r2scan_ev": 2.43}, {"charges": "0/−2", "above_valence_edge_in_hse06_ev": 3.4, "below_conduction_edge_in_hse06_ev": 1.42, "above_valence_edge_in_r2scan_ev": 2.75}], "vertical_levels": [{"from_charge": "+2", "to_charge": "+1", "above_valence_edge_in_hse06_ev": 4.05, "below_conduction_edge_in_hse06_ev": 0.76}, {"from_charge": "+1", "to_charge": "+2", "above_valence_edge_in_hse06_ev": 2.03, "below_conduction_edge_in_hse06_ev": 2.78}, {"from_charge": "+1", "to_charge": "0", "above_valence_edge_in_hse06_ev": 4.22, "below_conduction_edge_in_hse06_ev": 0.59}, {"from_charge": "0", "to_charge": "+1", "above_valence_edge_in_hse06_ev": 2.26, "below_conduction_edge_in_hse06_ev": 2.55}, {"from_charge": "−1", "to_charge": "0", "above_valence_edge_in_hse06_ev": 1.63, "below_conduction_edge_in_hse06_ev": 3.18}, {"from_charge": "−1", "to_charge": "−2", "above_valence_edge_in_hse06_ev": 3.89, "below_conduction_edge_in_hse06_ev": 0.92}, {"from_charge": "−2", "to_charge": "−1", "above_valence_edge_in_hse06_ev": 2.28, "below_conduction_edge_in_hse06_ev": 2.54}], "u_by_charge_in_hse06_ev": {"+1": 0.24, "0": 0.38, "−1": -0.61}, "states_in_hse06": [{"charge": "+2", "unpaired_electrons": 2, "carriers": "on or beside the defect", "lowest_of_the_charges_tried_at_fermi_levels": "below 3.08 eV", "formation_energy_in_r2scan_ev": 2.72, "correction_included_in_hse06_ev": 0.24, "bonds_of_the_added_C": "O at 1.29, La at 2.64, La at 2.75, La at 2.76 Å", "new_bonds_between_anions": ["O91–C105 at 1.29 Å"], "atoms_with_most_spin": [{"atom": "C105", "spin": 1.21}, {"atom": "O91", "spin": 0.35, "from_the_added_atom_angstrom": 1.3, "bonds": "C at 1.29, La at 2.59, La at 2.76, La at 2.82 Å"}], "other_minima": [{"uncorrected_energy_over_this_in_hse06_ev": 0.38, "unpaired_electrons": 0}, {"uncorrected_energy_over_this_in_hse06_ev": 0.72, "unpaired_electrons": 0}], "unpaired_electrons_tried_in_either_method": [0, 2], "starts": {"HSE06": 3, "r²SCAN": 17}, "largest_force_ev_per_angstrom": 0.01, "relaxed_positions_of_atoms_that_moved_over_0.15_angstrom": {"La3": [8.01, 2.56, 2.91], "La4": [2.28, 3.46, 7.16], "La6": [4.28, 2.07, -0.04], "La7": [7.96, 1.55, 11.43], "La11": [1.6, 0.05, 9.72], "La12": [5.85, 9.03, 4.98], "La14": [8.78, 4.97, 9.21], "La15": [11.96, 6.81, 8.02], "La17": [0.43, 3.91, 10.7], "La19": [6.45, 2.29, 8.34], "La20": [8.04, 5.95, 4.8], "La21": [7.68, 12.5, 4.89], "La22": [10.19, 7.5, 11.27], "La25": [11.81, 10.47, 10.44], "La29": [4.07, 4.44, 10.36], "La37": [10.77, 2.31, 8.11], "O43": [1.31, 5.21, 6.04], "O44": [2.42, 9.39, 10.19], "O51": [7.08, 7.59, 3.5], "O53": [9.76, 7.03, 8.81], "O54": [2.56, 3.69, -0.71], "O56": [11.39, 2.79, 5.75], "O58": [7.64, 10.31, 3.99], "O59": [11.69, 2.09, 10.59], "O62": [4.59, 3.82, 8.05], "O66": [10.93, 10.0, 0.09], "O69": [7.16, 7.5, 6.42], "O70": [13.79, 14.52, 7.35], "O72": [5.82, 9.37, 9.06], "O73": [6.56, 4.54, 2.76], "O77": [6.3, 1.14, 0.74], "O78": [5.78, 2.61, 10.68], "O79": [8.92, 0.94, 6.87], "O81": [12.16, 7.87, 10.09], "O83": [6.91, 6.39, 9.37], "O84": [1.46, 8.21, 6.97], "O86": [3.55, 2.74, 2.11], "O87": [8.83, 0.58, 3.91], "O88": [9.61, -0.39, 12.36], "O89": [10.09, 6.9, 5.18], "O91": [6.64, 4.07, 5.91], "O94": [8.61, 2.54, 9.38], "O102": [11.09, 4.44, 8.6], "O103": [1.96, 4.78, 9.23], "C105": [7.46, 4.24, 6.89]}}, {"charge": "+1", "unpaired_electrons": 1, "carriers": "on or beside the defect", "lowest_of_the_charges_tried_at_fermi_levels": "above 3.08 eV and below 3.32 eV", "formation_energy_in_r2scan_ev": 5.03, "correction_included_in_hse06_ev": 0.06, "bonds_of_the_added_C": "O at 1.37, La at 2.54, La at 2.57, La at 2.59, La at 2.62 Å", "new_bonds_between_anions": ["O91–C105 at 1.37 Å"], "atoms_with_most_spin": [{"atom": "C105", "spin": 0.61}, {"atom": "O91", "spin": 0.15, "from_the_added_atom_angstrom": 1.4, "bonds": "C at 1.37, La at 2.56, La at 2.67 Å"}], "unpaired_electrons_tried_in_either_method": [1, 3], "starts": {"HSE06": 1, "r²SCAN": 19}, "largest_force_ev_per_angstrom": 0.01, "relaxed_positions_of_atoms_that_moved_over_0.15_angstrom": {"La3": [7.96, 2.49, 2.8], "La4": [2.23, 3.47, 7.14], "La6": [4.28, 2.07, -0.01], "La11": [1.64, 0.03, 9.71], "La12": [5.81, 9.03, 4.96], "La14": [8.78, 5.01, 9.05], "La15": [12.0, 6.83, 8.07], "La16": [9.4, 9.2, 5.08], "La17": [0.39, 3.9, 10.72], "La19": [6.4, 2.44, 8.19], "La20": [7.95, 5.84, 4.82], "La21": [7.71, 12.51, 4.91], "La22": [10.15, 7.49, 11.26], "La25": [11.82, 10.47, 10.49], "La27": [1.08, 10.28, 6.1], "La29": [4.03, 4.45, 10.36], "La37": [10.78, 2.3, 8.15], "La41": [11.32, 1.3, 12.91], "La42": [5.57, 6.08, 7.56], "O43": [1.28, 5.23, 6.04], "O44": [2.43, 9.39, 10.19], "O49": [8.08, 11.3, 1.24], "O51": [7.03, 7.59, 3.49], "O53": [9.79, 7.1, 8.76], "O54": [2.55, 3.67, -0.7], "O56": [11.45, 2.81, 5.75], "O58": [7.6, 10.34, 4.01], "O59": [11.67, 2.07, 10.55], "O62": [4.51, 3.89, 8.04], "O66": [10.9, 9.97, 0.12], "O69": [7.22, 7.66, 6.37], "O70": [13.82, 14.49, 7.34], "O71": [5.42, 10.37, 0.22], "O73": [6.54, 4.52, 2.73], "O77": [6.34, 1.2, 0.75], "O78": [5.75, 2.65, 10.67], "O79": [9.02, 0.93, 6.85], "O81": [12.15, 7.91, 10.12], "O83": [6.95, 6.49, 9.34], "O84": [1.49, 8.21, 6.99], "O86": [3.55, 2.77, 2.13], "O87": [8.86, 0.6, 3.92], "O89": [10.04, 6.86, 5.09], "O90": [10.65, 11.01, 5.8], "O91": [6.59, 3.99, 5.95], "O94": [8.61, 2.58, 9.31], "O96": [7.89, 10.6, 6.94], "O98": [4.84, 11.27, 4.04], "O102": [11.12, 4.44, 8.58], "O103": [1.92, 4.82, 9.26], "C105": [7.44, 4.4, 6.95]}}, {"charge": "0", "unpaired_electrons": 0, "carriers": "on or beside the defect", "lowest_of_the_charges_tried_at_fermi_levels": "above 3.32 eV and below 3.40 eV", "formation_energy_in_r2scan_ev": 7.6, "bonds_of_the_added_C": "O at 1.48, La at 2.42, La at 2.42, La at 2.50, La at 2.56 Å", "new_bonds_between_anions": ["O91–C105 at 1.48 Å"], "other_minima": [{"uncorrected_energy_over_this_in_hse06_ev": 0.72, "unpaired_electrons": 2}], "unpaired_electrons_tried_in_either_method": [0, 2], "starts": {"HSE06": 2, "r²SCAN": 26}, "largest_force_ev_per_angstrom": 0.034, "relaxed_positions_of_atoms_that_moved_over_0.15_angstrom": {"La3": [8.01, 2.52, 2.86], "La4": [2.29, 3.48, 7.19], "La6": [4.25, 2.07, 0.01], "La11": [1.61, 0.05, 9.7], "La12": [5.83, 9.02, 4.94], "La14": [8.75, 5.06, 9.0], "La15": [12.0, 6.84, 8.05], "La17": [0.4, 3.91, 10.71], "La19": [6.6, 2.47, 7.98], "La20": [7.99, 5.85, 4.89], "La21": [7.69, 12.46, 4.89], "La22": [10.15, 7.48, 11.25], "La25": [11.83, 10.46, 10.48], "La29": [4.08, 4.43, 10.37], "La37": [10.73, 2.39, 8.07], "La38": [-0.38, 4.51, 4.33], "La41": [11.31, 1.3, 12.9], "La42": [5.59, 6.01, 7.53], "O43": [1.33, 5.23, 6.05], "O44": [2.44, 9.38, 10.17], "O45": [12.38, 3.52, 2.17], "O51": [7.04, 7.56, 3.47], "O53": [9.8, 7.15, 8.74], "O54": [2.55, 3.68, -0.7], "O56": [11.4, 2.79, 5.72], "O58": [7.64, 10.28, 4.02], "O59": [11.67, 2.08, 10.57], "O62": [4.55, 3.85, 8.07], "O66": [10.94, 9.94, 0.14], "O68": [4.34, 7.61, 6.31], "O69": [7.33, 7.76, 6.32], "O70": [13.78, 14.52, 7.33], "O71": [5.43, 10.4, 0.19], "O73": [6.56, 4.49, 2.72], "O74": [6.14, 1.37, 3.94], "O77": [6.29, 1.1, 0.72], "O78": [5.76, 2.69, 10.83], "O79": [8.91, 0.96, 6.86], "O81": [12.15, 7.89, 10.12], "O83": [6.95, 6.55, 9.35], "O84": [1.52, 8.21, 6.98], "O86": [3.56, 2.78, 2.15], "O87": [8.87, 0.57, 3.92], "O89": [10.11, 6.87, 5.14], "O91": [6.52, 4.14, 5.96], "O94": [8.62, 2.59, 9.33], "O96": [7.93, 10.65, 6.93], "O98": [4.88, 11.28, 4.02], "O102": [11.16, 4.48, 8.57], "O103": [1.96, 4.82, 9.27], "C105": [7.51, 4.49, 7.0]}}, {"charge": "−1", "unpaired_electrons": 1, "carriers": "on or beside the defect", "formation_energy_in_r2scan_ev": 10.68, "correction_included_in_hse06_ev": 0.04, "bonds_of_the_added_C": "La at 2.42, La at 2.47, La at 2.56, La at 2.76 Å", "atoms_with_most_spin": [{"atom": "C105", "spin": 0.77}], "unpaired_electrons_tried_in_either_method": [1], "starts": {"HSE06": 1, "r²SCAN": 19}, "largest_force_ev_per_angstrom": 0.018, "relaxed_positions_of_atoms_that_moved_over_0.15_angstrom": {"La3": [8.08, 2.69, 3.21], "La4": [2.3, 3.46, 7.11], "La7": [7.75, 1.6, 11.42], "La8": [10.79, 0.56, 5.06], "La12": [5.83, 9.02, 5.0], "La14": [8.39, 5.01, 9.47], "La19": [6.66, 2.58, 7.57], "La20": [8.12, 5.97, 5.02], "La37": [10.2, 2.86, 7.6], "O47": [8.19, 8.5, 11.46], "O50": [2.87, 2.09, 5.07], "O51": [7.12, 7.56, 3.55], "O52": [9.4, 4.73, 3.39], "O56": [11.32, 2.72, 5.5], "O59": [11.82, 2.26, 10.87], "O60": [3.7, 10.8, 7.12], "O62": [6.1, 4.13, 9.11], "O69": [7.06, 7.56, 6.47], "O70": [14.41, 14.37, 7.33], "O71": [5.35, 10.28, 0.36], "O72": [6.15, 9.69, 9.51], "O73": [6.58, 4.54, 3.21], "O77": [6.14, 0.72, 0.55], "O89": [10.15, 7.1, 5.53], "O91": [4.71, 3.95, 6.55], "O94": [8.53, 2.5, 9.32], "O97": [8.86, 3.0, 1.01], "O103": [2.63, 4.32, 9.22], "C105": [8.21, 4.28, 6.82]}}, {"charge": "−2", "unpaired_electrons": 0, "lowest_of_the_charges_tried_at_fermi_levels": "above 3.40 eV", "formation_energy_in_r2scan_ev": 13.1, "correction_included_in_hse06_ev": 0.22, "bonds_of_the_added_C": "La at 2.37, La at 2.46, La at 2.48, La at 2.61, La at 3.27 Å", "unpaired_electrons_tried_in_either_method": [0], "starts": {"HSE06": 1, "r²SCAN": 12}, "largest_force_ev_per_angstrom": 0.011, "relaxed_positions_of_atoms_that_moved_over_0.15_angstrom": {"La3": [8.08, 2.7, 3.24], "La4": [2.29, 3.45, 7.13], "La8": [10.8, 0.53, 5.05], "La11": [1.5, 0.32, 9.79], "La12": [5.83, 9.02, 4.98], "La13": [4.68, 3.41, 4.21], "La16": [9.55, 9.39, 5.06], "La19": [6.65, 2.58, 7.62], "La20": [8.18, 5.99, 5.06], "La37": [10.09, 2.93, 7.47], "O47": [8.19, 8.52, 11.43], "O50": [2.89, 2.08, 5.08], "O51": [7.07, 7.58, 3.53], "O52": [9.4, 4.76, 3.36], "O56": [11.37, 2.69, 5.42], "O57": [4.07, 5.82, 12.56], "O59": [11.83, 2.25, 10.93], "O60": [3.7, 10.77, 7.1], "O62": [6.11, 4.16, 9.13], "O69": [7.09, 7.61, 6.46], "O70": [14.51, 14.35, 7.37], "O71": [5.35, 10.27, 0.33], "O72": [6.09, 9.67, 9.47], "O73": [6.56, 4.52, 3.17], "O77": [6.12, 0.7, 0.55], "O78": [5.8, 2.7, 11.68], "O80": [3.65, -0.32, 10.77], "O83": [6.93, 6.77, 9.35], "O89": [10.19, 7.16, 5.54], "O91": [4.69, 3.96, 6.57], "O94": [8.52, 2.41, 9.34], "O96": [8.13, 10.57, 6.77], "O97": [8.86, 2.99, 1.02], "O98": [4.96, 11.23, 3.96], "O103": [2.62, 4.31, 9.23], "C105": [8.25, 4.29, 6.86]}}]}